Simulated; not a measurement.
{"material": "amorphous SiO₂/largely crystalline HfO₂ with an oxide layer of 75% Ti and 25% Yb", "family": "dipole layers between amorphous silica and largely crystalline hafnia", "design": {"dopant": "Ti", "codopant": "Yb", "share": 25}, "added_cations_1e14_per_cm2": {"Ti": 5.44, "Yb": 1.81}, "method": "Learned potentials made this structure. NEP89 quenched the two films, and PET-MAD relaxed them, and then, with every mass set to 25 u, melted the middle of the stack at 5000 K, held it at 3200 K for 4.5 ps, cooled it to 1400 K in 9 ps and then to 100 K, and relaxed it. r²SCAN in VASP at 420 eV (PAW, Γ point, dipole correction) then relaxed it for up to 12 steps, towards 0.12 eV/Å. Atoms tagged 0 stayed where the potentials put them, and those tagged 2 moved as one body. A threshold shift is the vacuum step of a blank, which is the same stack with a layer of HfO₂, less this stack's. The learned potential is poor for open 4f shells, so it melted Lu in place of Yb, and only the DFT relaxation tells the two apart. There Yb is trivalent, with its 4f electrons held in the core, so their levels are left out of the gap. Our DFT code has no PAW file of Eu, Gd or Yb with 4f in the core, so VASP calculated these cells. The undoped ones are our DFT code's.", "check_against_measurements": "This method missed its check: for six elements, differences between mean shifts were 0.32 V off, where 0.25 was allowed and predicting no change gives 0.44. That supports a large change's direction, and not its size. The other quantities are unchecked. Measured with Ti alone, in other stacks: about +0.25 V for 1 nm of its oxide (Maeng et al., Applied Physics Letters 96, 082905, 2010). No measured shift was compared for Yb.", "limits": "There is no silicon channel, gate metal or fixed charge, and the layer was put at the interface by hand. The potentials have no explicit long-range electrostatics. PET-MAD's energies favour large dipoles more than r²SCAN's do, so it probably exaggerates differences between layers. The slab's free faces can set its gap. The melt's height is fixed by an assumed volume for each oxide, which the added thickness mostly repeats.", "note": "This is one small glass. Its step scatters from glass to glass by 0.6 to 1.2 V, depending on the layer, so only the mean of many is a prediction. A state's shares are of its weight inside VASP's PAW spheres, and another division would give other shares.", "zero_of_the_shifts": "The blank only adds HfO₂ to HfO₂, which should shift nothing, yet its vacuum step lies 0.26 ± 0.05 V from that of the stack with no layer, for an unknown cause. So the zero of these shifts is unsure by about that much, and those from the blank were mostly more negative than the measured ones. This layer's mean shift is negative from the blank and positive from the stack with no layer, so the calculation doesn't show which way it moves a threshold.", "threshold_shift_of_all_cells_V": {"mean": -0.087, "standard_error": 0.07, "cells": 126, "mean_from_the_stack_with_no_layer": 0.182}, "r2SCAN": {"vacuum_step_hafnia_less_silica_eV": -1.669, "slab_gap_eV": 2.618, "highest_filled_state_shares": {"O": 0.94, "Si": 0.0, "Hf": 0.05, "Ti": 0.01, "Yb": 0.0}, "lowest_empty_state_shares": {"O": 0.07, "Si": 0.0, "Hf": 0.06, "Ti": 0.87, "Yb": 0.0}, "threshold_shift_V": -0.237, "largest_force_left_eV_per_angstrom": 0.102, "dopants": {"Ti": {"effective_coordination_number": 4.62, "oxygen_bond_angstrom": 1.892, "share_of_its_oxygens_on_Si": 0.25, "share_of_its_oxygens_on_Hf": 0.67}, "Yb": {"effective_coordination_number": 5.17, "oxygen_bond_angstrom": 2.173, "share_of_its_oxygens_on_Si": 0.36, "share_of_its_oxygens_on_Hf": 0.64}}, "Si_O_Si_bridges": 42, "oxygens_on_one_Si": 12, "O_O_bonds": 0}, "structure_from_the_learned_potentials": {"cell_angstrom": [10.5, 10.5, 29.0], "elements": "O O O O O Si O Si O O O O Si O Si O Si O Si O O O O Si O Si Si Si O Si O O O Si O Si Si O Si Si O O Si O O Si O Si O O O O O O O Si Si O O O O Si O O O O O O Si O O Si O Hf O O O O Hf Hf O O Hf O O Hf O O Hf O Hf O O O O O Hf O Hf O O O O O O O Hf O O O Hf Hf Hf O O Hf O Hf Hf O O O Hf Hf Hf O O O O O O Hf Hf Hf O O Hf O O O O O O Hf Ti O O Ti O O O Ti Ti O O Yb Ti O O O O O O O Ti Yb O", "tags": "00010111010101100110000000010110111000000010110111001100010111111011110112222121121122112121222212112222122121122112121222111122211211121111121211111111111111111111111", "positions_angstrom": [[1.98, 3.914, 8.019], [7.871, 2.614, 8.137], [5.545, 5.747, 6.641], [5.835, 9.832, 10.774], [4.013, 0.08, 6.061], [9.853, 4.713, 11.386], [4.761, 7.588, 10.028], [9.538, 6.482, 13.747], [9.98, 6.447, 5.259], [9.921, 1.07, 12.729], [4.756, 4.007, 8.409], [7.257, 1.584, 12.554], [0.583, 4.335, 8.749], [3.212, 9.622, 10.307], [1.654, 7.461, 13.196], [0.914, 9.46, 8.998], [7.845, 2.907, 6.522], [9.377, 6.073, 12.174], [2.041, 10.498, 9.571], [8.814, 4.104, 6.001], [8.344, 1.584, 5.686], [6.611, 7.559, 8.318], [1.002, 4.284, 5.605], [5.262, 9.753, 6.677], [1.362, 9.98, 6.485], [8.335, 0.04, 6.209], [10.143, 5.045, 6.1], [8.574, 0.884, 11.847], [5.351, 8.254, 6.054], [3.315, 2.859, 13.816], [8.837, 3.016, 15.256], [2.798, 0.661, 8.312], [7.258, 7.611, 10.875], [6.942, 9.0, 11.642], [6.507, 2.757, 15.657], [9.176, 7.733, 5.898], [5.084, 4.227, 6.839], [10.095, 8.07, 7.194], [2.203, 3.553, 6.431], [0.196, 9.522, 7.55], [6.27, 3.27, 6.271], [4.989, 9.603, 8.264], [6.118, 2.73, 12.404], [9.394, 0.018, 7.464], [8.643, 1.407, 10.33], [5.165, 4.264, 9.951], [2.123, 1.965, 6.126], [3.41, 5.403, 12.184], [8.322, 9.804, 11.76], [2.941, 7.799, 14.203], [6.756, 10.362, 6.548], [8.835, 9.25, 5.28], [2.262, 6.506, 12.032], [0.936, 8.71, 12.583], [10.26, 2.956, 8.921], [2.582, 0.539, 6.713], [6.294, 7.138, 6.771], [0.604, 6.622, 14.131], [7.734, 7.048, 6.09], [3.882, 4.821, 10.764], [6.304, 5.402, 9.88], [6.257, 6.991, 9.782], [3.293, 5.736, 15.932], [0.529, 4.99, 10.251], [1.476, 0.979, 10.661], [10.331, 5.324, 7.702], [5.786, 3.037, 10.832], [10.316, 3.743, 12.594], [8.78, 2.755, 9.481], [6.748, 4.015, 13.22], [3.7, 4.014, 6.023], [4.678, 9.209, 9.804], [6.014, 5.728, 15.431], [1.66, 7.302, 22.213], [5.158, 0.619, 23.741], [10.41, 0.933, 21.914], [5.157, 3.426, 23.679], [2.461, 4.952, 18.765], [8.661, 2.052, 22.208], [3.07, 1.068, 19.288], [7.884, 4.802, 16.98], [1.658, 0.62, 23.736], [4.014, 4.538, 19.77], [9.245, 0.359, 17.907], [5.162, 8.68, 23.687], [5.161, 7.303, 22.217], [8.512, 1.663, 20.09], [1.976, 8.145, 17.798], [3.411, 9.968, 23.312], [9.417, 7.474, 19.783], [10.412, 9.97, 23.31], [6.426, 8.73, 13.153], [3.41, 0.934, 21.921], [8.66, 5.867, 23.738], [5.155, 5.866, 23.74], [6.914, 8.711, 21.736], [8.317, 1.292, 16.335], [10.41, 6.186, 21.919], [5.682, 9.387, 17.18], [4.694, 6.37, 19.835], [1.658, 5.866, 23.734], [3.41, 6.186, 21.918], [1.656, 3.427, 23.673], [6.909, 6.187, 21.925], [8.93, 5.352, 14.754], [3.403, 3.456, 21.723], [10.407, 4.716, 23.303], [3.219, 2.476, 17.917], [10.41, 8.707, 21.732], [1.928, 10.006, 15.259], [2.301, 4.304, 16.796], [3.406, 4.716, 23.305], [5.159, 2.052, 22.212], [5.056, 1.795, 20.049], [7.308, 6.55, 18.953], [6.911, 9.969, 23.317], [4.204, 9.861, 18.9], [1.659, 2.051, 22.205], [6.142, 5.966, 17.553], [1.663, 8.678, 23.682], [8.659, 3.428, 23.677], [10.405, 3.457, 21.72], [4.965, 2.242, 16.752], [0.014, 2.49, 14.099], [10.317, 1.597, 19.151], [5.159, 8.419, 15.289], [6.908, 3.46, 21.726], [6.91, 0.937, 21.927], [8.662, 8.679, 23.69], [1.976, 1.941, 13.744], [2.825, 4.21, 13.109], [6.908, 4.717, 23.31], [6.804, 0.748, 19.702], [3.453, 7.983, 19.169], [0.831, 3.655, 15.626], [8.665, 0.62, 23.738], [0.525, 6.995, 18.617], [1.612, 2.135, 20.128], [6.962, 9.407, 18.912], [4.773, 7.605, 17.652], [7.262, 10.186, 15.646], [3.419, 8.71, 21.731], [4.511, 0.328, 16.212], [8.661, 7.306, 22.218], [9.611, 4.351, 16.591], [9.799, 8.097, 17.391], [1.823, 7.259, 20.135], [3.572, 9.659, 14.753], [1.357, 0.326, 18.46], [10.002, 0.808, 15.435], [4.607, 6.025, 13.117], [4.372, 6.66, 14.797], [8.236, 8.023, 18.503], [8.733, 7.836, 14.187], [3.614, 3.109, 15.428], [1.578, 0.14, 12.526], [7.192, 8.543, 14.793], [5.151, 4.204, 18.074], [7.159, 7.865, 16.735], [4.705, 2.356, 13.142], [3.618, 10.314, 13.195], [9.855, 2.964, 17.832], [8.618, 4.014, 10.537], [6.496, 1.218, 17.78], [7.251, 4.351, 14.919], [0.514, 9.793, 16.757], [0.434, 5.45, 17.306]]}, "structure_after_r2SCAN": {"cell_angstrom": [10.5, 10.5, 29.0], "elements": "O O O O O Si O Si O O O O Si O Si O Si O Si O O O O Si O Si Si Si O Si O O O Si O Si Si O Si Si O O Si O O Si O Si O O O O O O O Si Si O O O O Si O O O O O O Si O O Si O Hf O O O O Hf Hf O O Hf O O Hf O O Hf O Hf O O O O O Hf O Hf O O O O O O O Hf O O O Hf Hf Hf O O Hf O Hf Hf O O O Hf Hf Hf O O O O O O Hf Hf Hf O O Hf O O O O O O Hf Ti O O Ti O O O Ti Ti O O Yb Ti O O O O O O O Ti Yb O", "tags": "00010111010101100110000000010110111000000010110111001100010111111011110112222121121122112121222212112222122121122112121222111122211211121111121211111111111111111111111", "positions_angstrom": [[1.98, 3.914, 8.019], [7.871, 2.614, 8.137], [5.545, 5.747, 6.641], [5.831, 9.858, 10.753], [4.013, 0.08, 6.061], [9.835, 4.73, 11.371], [4.762, 7.601, 10.04], [9.505, 6.533, 13.715], [9.98, 6.447, 5.259], [9.88, 1.106, 12.731], [4.756, 4.007, 8.409], [7.213, 1.609, 12.549], [0.583, 4.335, 8.749], [3.202, 9.628, 10.304], [1.607, 7.515, 13.106], [0.914, 9.46, 8.998], [7.845, 2.907, 6.522], [9.353, 6.094, 12.152], [2.034, 10.503, 9.57], [8.814, 4.104, 6.001], [8.344, 1.584, 5.686], [6.611, 7.559, 8.318], [1.002, 4.284, 5.605], [5.262, 9.753, 6.677], [1.362, 9.98, 6.485], [8.335, 0.04, 6.209], [10.143, 5.045, 6.1], [8.531, 0.903, 11.852], [5.351, 8.254, 6.054], [3.271, 2.927, 13.79], [8.741, 3.047, 15.145], [2.798, 0.661, 8.312], [7.258, 7.629, 10.87], [6.91, 9.011, 11.631], [6.411, 2.862, 15.63], [9.176, 7.733, 5.898], [5.084, 4.227, 6.839], [10.095, 8.07, 7.194], [2.203, 3.553, 6.431], [0.196, 9.522, 7.55], [6.27, 3.27, 6.271], [4.989, 9.603, 8.264], [6.074, 2.75, 12.375], [9.394, 0.018, 7.464], [8.62, 1.41, 10.332], [5.146, 4.275, 9.941], [2.123, 1.965, 6.126], [3.362, 5.444, 12.123], [8.28, 9.822, 11.815], [2.904, 7.88, 14.085], [6.756, 10.362, 6.548], [8.835, 9.25, 5.28], [2.2, 6.53, 11.964], [0.883, 8.748, 12.468], [10.26, 2.956, 8.921], [2.582, 0.539, 6.713], [6.294, 7.138, 6.771], [0.572, 6.707, 14.092], [7.734, 7.048, 6.09], [3.848, 4.835, 10.726], [6.287, 5.411, 9.903], [6.256, 6.998, 9.781], [3.205, 5.795, 15.83], [0.522, 4.992, 10.251], [1.462, 1.001, 10.646], [10.331, 5.324, 7.702], [5.744, 3.03, 10.806], [10.29, 3.782, 12.603], [8.777, 2.754, 9.475], [6.703, 4.066, 13.142], [3.7, 4.014, 6.023], [4.667, 9.221, 9.798], [5.969, 5.813, 15.339], [1.457, 7.352, 22.074], [4.955, 0.669, 23.602], [10.207, 0.982, 21.776], [4.954, 3.476, 23.54], [2.507, 5.218, 18.646], [8.458, 2.102, 22.069], [2.917, 1.166, 19.171], [7.805, 4.851, 16.927], [1.455, 0.669, 23.597], [3.968, 4.769, 19.747], [9.147, 0.17, 17.839], [4.959, 8.729, 23.548], [4.958, 7.353, 22.078], [8.339, 1.637, 19.968], [1.878, 8.182, 17.645], [3.208, 10.017, 23.173], [9.38, 7.62, 19.614], [10.209, 10.019, 23.172], [6.32, 8.711, 13.11], [3.207, 0.983, 21.782], [8.458, 5.916, 23.599], [4.952, 5.915, 23.602], [6.711, 8.761, 21.597], [8.271, 1.359, 16.327], [10.207, 6.235, 21.78], [5.568, 9.442, 17.099], [4.624, 6.607, 19.895], [1.456, 5.915, 23.595], [3.207, 6.236, 21.779], [1.453, 3.476, 23.534], [6.706, 6.237, 21.786], [8.904, 5.402, 14.734], [3.2, 3.505, 21.584], [10.204, 4.765, 23.164], [3.14, 2.634, 17.866], [10.207, 8.756, 21.594], [1.821, 10.042, 15.041], [2.257, 4.369, 16.747], [3.203, 4.766, 23.166], [4.956, 2.101, 22.073], [4.886, 1.817, 19.936], [7.264, 6.704, 18.843], [6.708, 10.019, 23.178], [4.049, 9.94, 18.791], [1.456, 2.101, 22.066], [6.148, 6.05, 17.444], [1.46, 8.727, 23.543], [8.456, 3.477, 23.538], [10.202, 3.507, 21.581], [4.904, 2.318, 16.724], [-0.026, 2.524, 14.085], [10.134, 1.488, 19.022], [5.073, 8.504, 15.241], [6.705, 3.51, 21.587], [6.707, 0.986, 21.788], [8.459, 8.728, 23.551], [1.934, 2.006, 13.724], [2.78, 4.268, 13.068], [6.705, 4.766, 23.171], [6.615, 0.754, 19.623], [3.334, 8.066, 19.049], [0.754, 3.675, 15.629], [8.462, 0.67, 23.599], [0.453, 7.027, 18.482], [1.387, 2.117, 19.994], [6.808, 9.459, 18.792], [4.699, 7.648, 17.596], [7.184, 10.267, 15.593], [3.216, 8.759, 21.592], [4.42, 0.425, 16.153], [8.458, 7.355, 22.079], [9.518, 4.339, 16.52], [9.747, 8.036, 17.177], [1.674, 7.38, 20.015], [3.533, 9.745, 14.659], [1.277, 0.4, 18.245], [9.936, 0.868, 15.421], [4.561, 6.082, 13.042], [4.313, 6.732, 14.719], [8.214, 8.169, 18.337], [8.685, 7.888, 14.133], [3.558, 3.184, 15.401], [1.523, 0.179, 12.522], [7.138, 8.613, 14.738], [5.104, 4.38, 18.105], [7.071, 7.936, 16.624], [4.666, 2.415, 13.138], [3.618, 10.409, 13.1], [9.516, 2.766, 17.654], [8.606, 4.015, 10.531], [6.42, 1.294, 17.714], [7.19, 4.41, 14.842], [0.457, 9.772, 16.599], [0.334, 5.315, 17.404]]}, "run_times": ["melt and quench of 2 cells with the learned potential PET-MAD, 64 runs (167 atoms): 2,597 to 5,814 s each on 4 vCPUs (AMD EPYC, Intel Xeon).", "r²SCAN relaxation in VASP, 128 runs (167 atoms): 1,083 to 16,173 s each on 16 vCPUs (AMD EPYC, Intel Xeon).", "HSE06 single point in VASP, 4 runs (167 atoms): 1,856 to 2,210 s each on 16 vCPUs (AMD EPYC, Intel Xeon)."]}